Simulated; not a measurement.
{"formula": "Ti2PtAl", "space_group": "Immm", "property": "relaxed structure and formation energy", "method": {"name": "r²SCAN", "program": "dft", "known_error": "On alloys and other crystals with few anions or none in our tests, it missed measured formation enthalpies by 0.05 eV per atom and volumes by 1.5% on average. Its competing phases and elements may have used any of our builds. Put on one zero, their energies agreed within 0.13 meV per atom in nine of ten, but about one magnetic run in fifty ended in another state."}, "notes": ["The values with spin–orbit coupling rest on a further run, with no atom moved and the spins started along c. All the others leave it out.", "The hull is built from a list of measured and predicted phases of these elements, in the same method. Most of those were relaxed by a learned potential and then loosely by DFT, which in a few left the potential's cell as it was.", "In our tests the cohesive energies of 22 transition metals missed by 0.4 eV per atom on average, and a compound carries its elements' errors in proportion.", "The states at the Fermi level are averaged over about 0.1 eV.", "The formation energy is relative to ω-Ti (lower in r²SCAN than its usual form), fcc Pt and fcc Al.", "Our list of phases has no other structure of this formula, so none was compared.", "r²SCAN can give a metal moments that are too large, or that the real one lacks, and can choose the wrong order."], "structure": {"cell": {"a": 3.724, "b": 4.057, "c": 8.29}, "sites": [["Ti", "4i", 0, 0, 0.2418], ["Pt", "2b", 0, 0.5, 0.5], ["Al", "2d", 0.5, 0, 0.5]], "relaxed_in": "r²SCAN", "before_relaxation": {"source": "a calculated one from the Alexandria database", "space_group": "Immm", "cell": {"a": 3.661, "b": 4.076, "c": 8.409}, "sites": [["Ti", "4i", 0, 0, 0.2404], ["Pt", "2b", 0, 0.5, 0.5], ["Al", "2d", 0.5, 0, 0.5]]}}, "values": {"formation_energy_eV_per_atom": -0.771, "energy_above_hull_meV_per_atom": 33, "cohesive_energy_eV_per_atom": 5.43, "band_gap_eV": 0.0, "states_at_fermi_level_per_eV_per_atom": 0.65, "unenhanced_sommerfeld_coefficient_mJ_per_K2_per_mol_of_atoms": 1.53, "density_g_per_cm3": 8.43, "volume_Å3_per_atom": 15.66, "magnetic_order": "antiferromagnetic", "kind_of_order_is_decided_in_this_method": true, "net_moment_μB_per_formula_unit": 0.0, "formation_energy_with_spin_orbit_eV_per_atom": -0.771, "band_gap_with_spin_orbit_eV": 0.0, "states_at_fermi_level_with_spin_orbit_per_eV_per_atom": 0.64, "dimensions_of_bonding": 3, "is_polar": false, "nearest_neighbours_Å": {"Ti–Pt": 2.74, "Pt–Al": 2.75}, "neighbours": {"Ti": "4 Pt (2 at 2.74 and 2 at 2.95 Å), 4 Ti at 2.76 Å and 4 Al (2 at 2.84 and 2 at 2.85 Å) [cuboctahedron]", "Pt": "8 Ti (4 at 2.74 and 4 at 2.95 Å) and 4 Al at 2.75 Å [cuboctahedron]", "Al": "4 Pt at 2.75 Å and 8 Ti (4 at 2.84 and 4 at 2.85 Å) [cuboctahedron]"}, "shortest_distances_of_other_pairs_Å": {"Pt–Pt": 3.72, "Al–Al": 3.72}, "lowest_mixture_of_other_formulas": [{"formula": "Ti3Pt", "space_group": "Pm-3n", "share_of_atoms": 0.4, "formation_energy_eV_per_atom": -0.694, "structure_is_from": "the Materials Project"}, {"formula": "Ti2PtAl3", "space_group": "P6_3/mmc", "share_of_atoms": 0.3, "formation_energy_eV_per_atom": -0.762, "structure_is_from": "Alexandria"}, {"formula": "TiPtAl", "space_group": "P-62c", "share_of_atoms": 0.3, "formation_energy_eV_per_atom": -0.994, "structure_is_by_analogy": true}], "energy_above_that_mixture_meV_per_atom": 33}, "notes_on_the_results": {"notes": ["DFT reaches this structure both by itself and after a learned potential has taken the relaxation's first steps. No distortion of lower symmetry was looked for, except any that an order of spins or orbitals brings, so the crystal may be unstable against one."]}, "run_times": {"relaxation_and_ground_state": ["The learned potential PET-MAD, first guess at the structure, which DFT may not use (4 atoms): 11 s on 4 vCPUs (Intel Xeon).", "r²SCAN single point, 12 runs: from 8 s (4 atoms, 600 k-points, light settings) to 26 s (8 atoms, 294 k-points, spin-polarised, light settings) on 4 vCPUs (Intel Xeon), summing to 2.8 min.", "r²SCAN single point, 9 runs (8 atoms, 300 k-points, spin-polarised, light settings): 5 to 15 s each on 16 vCPUs, summing to 71 s.", "r²SCAN relaxation, 8 runs (spin-polarised): from 7 s (4 atoms, 600 k-points, 8 steps) to 69 s (8 atoms, 1,728 k-points, 8 steps) on 16 vCPUs, summing to 3.2 min.", "r²SCAN relaxation, 2 runs (4 atoms): 16 s (600 k-points, 8 steps) and 17 s (240 k-points, spin-polarised, 5 steps) on 4 vCPUs (Intel Xeon).", "r²SCAN single point, 6 runs (spin-polarised, light settings): from 55 s (4 atoms, 600 k-points) to 81 s (8 atoms, 294 k-points) on 4 vCPUs (Intel Xeon), summing to 6.8 min.", "r²SCAN single point with band energies (8 atoms, 1,728 k-points, bands at 318 k-points, spin-polarised): 24 s on 16 vCPUs (AMD EPYC).", "r²SCAN single point with density of states (8 atoms, 160 k-points, 1,280-point k-mesh for the density of states, spin-polarised): 15 s on 16 vCPUs (Intel Xeon).", "r²SCAN+SOC single point with density of states (8 atoms, 160 k-points, 1,280-point k-mesh for the density of states): 28 s on 16 vCPUs (AMD EPYC).", "Together these used 2.1 vCPU-hours."]}}